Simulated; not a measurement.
{"formula": "Rb2Mg5As4", "space_group": "Cmcm", "property": "point defect", "of": {"defect": "Mg vacancy", "site": ["Mg", "4c", 0, 0.0061, 0.25]}, "method": {"name": "r²SCAN+rVV10 supercell at one k-point, searched from several starting structures in PBEsol, corrected for its size, and set against HSE06's band edges", "program": "VASP 6.6.1, with our DFT code for the band edges and the permittivity, and pydefect 0.10.1 for the correction", "known_error": "This sort of defect wasn't checked systematically, but donors' levels deeper than 0.1 eV were 0.4 eV from measured ones on average, and anion vacancies' 0.6 eV, and localised holes were up to 0.8 eV too deep; formation energies were 0.5 eV off for Schottky and Frenkel pairs, nearly all in halides, and a like calculation of neutral oxygen vacancies was 0.8 eV off."}, "notes": ["Charges from +4 to −2 were calculated, in a supercell of 66 atoms whose images lie 12.2 Å apart. There, at one mean-value k-point, away from Γ, VASP relaxed 37 defect structures with PBEsol, and then, with r²SCAN+rVV10, the best at each charge that the defect held. A relaxation stops, often at its first step in the second functional, once it is predicted to gain under 4 meV more in the first or 8 meV in the second, and that gain is counted. One that runs out of steps may have up to 50 meV left. The size correction (after Kumagai and Oba) uses a static permittivity of 11.1 to 12.8 by axis. Of three sites it is on the one that is lowest at a charge of −2, by 0.16 and 0.17 eV in PBEsol. Its other charges were started only there, and on another site its levels may differ.", "At a charge of 0 or above, the vacancy's holes can bond the anions around it in many ways. So further starting structures brought those anions together, or moved one towards the empty site. The most promising new structures, if any, were also relaxed in r²SCAN+rVV10, and count where it finds them clearly lower. A still lower one isn't ruled out.", "Only the nearest neighbours are listed, so longer bonds may be left out.", "The remaining notes are on the crystal's structure and ground state.", "The gap in r²SCAN+rVV10 is typically 20 to 30% too narrow, by our tests."], "caution": "Some of these results are doubtful; see the notes after them.", "values": {"host_band_gap_eV": 2.1, "stable_charges": [0, -1, -2], "transition_levels": [{"charges": "0/-1", "above_valence_band_eV": null, "below_conduction_band_eV": null}, {"charges": "-1/-2", "above_valence_band_eV": 1.15, "below_conduction_band_eV": 0.96, "kind": "hole localised at the defect"}], "formation_energy_with_fermi_level_at_valence_band_top_eV": {"0": 1.89, "-1": 2.36, "-2": 3.51}, "formation_energy_with_fermi_level_in_mid_gap_eV": 1.31, "growth_for_these_energies": {"favours_the_defect": "most", "chemical_potentials_from_elements_at_0_K_eV": {"Mg": -1.24}, "in_equilibrium_with": ["solid RbMgAs (structure by analogy)", "solid Rb₃As₇ from the Materials Project"]}, "opposite_growth": {"chemical_potentials_from_elements_at_0_K_eV": {"Mg": 0.0}, "in_equilibrium_with": ["elemental Mg"], "adds_to_formation_energy_eV": 1.24}, "unpaired_electrons": {"0": 0, "-1": 1, "-2": 0}}, "structure": {"cell": {"a": 12.218, "b": 7.332, "c": 12.309}, "sites": [["Rb", "8e", 0.2123, 0, 0], ["Mg", "4c", 0, 0.0061, 0.25], ["Mg", "8f", 0, 0.3588, 0.6093], ["Mg", "8g", 0.1441, 0.3741, 0.25], ["As", "8f", 0, 0.2726, 0.0964], ["As", "8g", 0.1567, 0.7452, 0.25]], "relaxed_in": "r²SCAN+rVV10", "starting_structure": "a guess, made by putting other elements into another crystal's structure, and relaxing or resizing it with learned potentials"}, "ground_state": {"method": "r²SCAN+rVV10", "program": "our DFT code", "energy_above_hull_meV_per_atom": 0, "magnetic_order": "none"}, "notes_on_the_results": {"notes": ["Aligned by the mean electrostatic potential, HSE06's valence-band top lies 0.23 eV below r²SCAN+rVV10's, and its conduction-band bottom 0.08 eV below r²SCAN+rVV10's, whose gap is 1.95 eV with the supercell's settings. Unless it is said below, a deep level stays put while those edges move, so its depth changes by that edge's shift.", "The level (0/−1) isn't settled, since if the localised hole comes out too deep, it comes out too near the valence band. The crossing (0/−2) doesn't depend on that, and lies 0.81 eV above the valence-band top. At the level (−1/−2) the hole is localised on a single As (one with 4 Mg and 4 Rb neighbours). Its energy is taken from the orbital that it empties, in the distorted cell with that orbital filled, since r²SCAN would spread it out, and moves with the valence-band top from r²SCAN to HSE06. In our tests holes that spread this far over their neighbours came out 0.2 to 0.3 eV too deep in a cell of the usual size.", "At a charge of −2, its 4 nearest As (at first 2.71 Å away) move about 0.1 Å outwards, and its 4 nearest Mg (at first 3.19 to 3.22 Å away) move about 0.2 Å inwards. At a charge of 0, one Mg atom nearby moves 1.5 Å, to lie between two empty sites, and then has 4 As at 2.58 to 3.00 Å, and two As have formed a bond of 2.77 Å. At a charge of −1 the defect has the localised hole. 43% of its orbital is on one As, with 29% in all on two more As nearby. The first As's 4 bonds to Mg, of 2.56 to 2.63 Å, lengthen by 0.06 Å, and its 4 bonds to Rb, of 3.64 to 3.74 Å, lengthen by between 0.02 and 0.08 Å.", "The following capture's numbers are only for information, and aren't settled, since the carrier is loosely trapped, and in GaN such a one's emission came out 0.8 eV too low. At a charge of −1 the defect can capture an electron from the conduction-band bottom, which frees 0.96 eV. The atoms then move, by 2.7 amu^½ Å in mass-weighted distance, and give 0.31 eV to phonons, so the emission peaks at 0.65 eV. Of that relaxation, 0.10 eV is the correction for the cell's size, mostly for the ions' polarisation beyond it. The motion and its forces are only those within the cell. By the forces that set off that motion, the phonons' mean energy is 29 meV, and so the Huang–Rhys factor is 11. That makes the band 0.22 eV wide at half its height in the cold, and 0.31 eV at 300 K. The two states' parabolas cross 0.34 eV up, which is the classical barrier to capture without light. Any error in HSE06's gap passes into these energies.", "These numbers aren't settled, and are only for information. Counted from the valence-band top, the runs put the level (0/−1) at 0.47 eV.", "With the Fermi level less than 0.35 eV below the conduction-band bottom its energy is below zero, so it would form until it had pushed the Fermi level back."]}, "run_times": {"this_property": ["Our DFT code, r²SCAN single point (22 atoms, 16 k-points): 16 s on 4 vCPUs (Intel Xeon).", "Our DFT code, r²SCAN single point (22 atoms, 81 k-points): 9 s on 16 vCPUs (AMD EPYC).", "Our DFT code, r²SCAN single point with band energies, 2 runs (22 atoms, 16 k-points): 6 s (bands at 17 k-points) and 18 s (bands at 43 k-points) on 16 vCPUs.", "Our DFT code, r²SCAN single point with band energies, 2 runs (22 atoms): 28 s (16 k-points, bands at 8 k-points) and 37 s (32 k-points, bands at 4 k-points) on 4 vCPUs (Intel Xeon).", "Our DFT code, HSE06 single point with band energies (22 atoms, 24 k-points, bands at 1 k-point): 1.9 min on 32 vCPUs (Intel Xeon).", "Our DFT code, r²SCAN DFPT Γ-point phonons, permittivity and Born charges with their ground state (22 atoms, 32 k-points, further k-points of its own for the field's response): 2.5 min on 16 vCPUs (AMD EPYC).", "pydefect, finite-size charge corrections, 44 runs: 2 to 3 s each on 4 vCPUs, summing to 1.7 min.", "Its runs, timed or not, include those on the perfect crystal, and any on an element, but not those behind its hull of competing phases."]}}